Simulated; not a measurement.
{"formula": "Ba2CrTaS6", "space_group": "Fm-3m", "property": "band gap", "method": {"name": "HSE06, without phonons or spin–orbit coupling, but for the values that name the coupling", "program": "dft", "known_error": "In our tests on 44 magnetic insulators of 3d metals, HSE06 missed the measured gap, mostly an edge of absorption, by 0.7 eV on average, and was usually too wide."}, "notes": ["Whether the gap is direct is judged in the zone of the magnetic cell, which is twice as large as the crystal's primitive cell and folds its bands.", "HSE06 can open a false gap in a magnetic chalcogenide, pnictide or intermetallic compound of V, Cr, Fe, Co or Ni that is really a metal, or make a real gap far too wide: in one of our tests three times the measured one.", "That is with the moments along c, and is only an estimate, since a magnet's band edges may be other states in the two methods.", "The remaining notes are on the crystal's structure and ground state.", "r²SCAN can choose the wrong magnetic order, or give one to a crystal that really has none."], "values": {"band_gap_eV": 1.26, "gap_type": "direct", "least_direct_gap_eV": 1.26, "band_gap_with_spin_orbit_eV": 1.13}, "structure": {"cell": {"a": 9.645}, "sites": [["Ba", "8c", 0.25, 0.25, 0.25], ["Cr", "4a", 0, 0, 0], ["Ta", "4b", 0.5, 0.5, 0.5], ["S", "24e", 0.2486, 0, 0]], "relaxed_in": "r²SCAN", "starting_structure": "a calculated one from the Open Quantum Materials Database"}, "ground_state": {"method": "r²SCAN", "program": "dft", "energy_above_hull_meV_per_atom": 85, "band_gap_eV": 0.76, "band_gap_with_spin_orbit_eV": 0.63, "magnetic_order": "antiferromagnetic"}, "notes_on_the_results": {"notes": ["The gap with spin–orbit coupling is HSE06's, less the 0.13 eV that the coupling takes from the gap in r²SCAN on this structure."]}, "run_times": {"this_property": ["HSE06 single point with band energies (20 atoms, 25 k-points, bands at 3 k-points, spin-polarised): 2.0 min on 16 vCPUs (Intel Xeon)."]}}